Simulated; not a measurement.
{"formula": "Ca2PdAu6", "space_group": "P-3m1", "property": "electric field gradients and quadrupole couplings", "method": {"name": "r²SCAN", "program": "our DFT code", "known_error": "These runs use's own PAW data, which differ from the ground state's."}, "notes": ["The gradients are for atoms at rest. Vzz is the tensor's principal value of largest size. A coupling is the size of eQVzz/h, for the isotope's tabulated quadrupole moment Q (Stone, IAEA, INDC(NDS)-0833, 2021).", "Spin–orbit coupling is left out, which can move the gradients at and beside Au. In our tests it moved some heavy elements' by next to nothing, and Bi's in Bi₂Se₃ by over half."], "caution": "Some of these results are doubtful; see the notes after them.", "structure": {"cell": {"a": 5.639, "c": 6.638}, "sites": [["Ca", "2d", "1/3", "2/3", 0.1229], ["Pd", "1a", 0, 0, 0], ["Au", "6i", 0.1712, 0.8288, 0.6782]], "relaxed_in": "r²SCAN", "starting_structure": "a calculated one from the Alexandria database"}, "values": {"sites": {"Ca": {"Vzz_1e21_V_per_m2": 0.73, "asymmetry": 0.0, "isotope": "43Ca", "quadrupole_coupling_size_MHz": 0.717, "highest_NQR_line_MHz": 0.154}, "Pd": {"Vzz_1e21_V_per_m2": -7.34, "asymmetry": 0.0, "isotope": "105Pd", "quadrupole_coupling_size_MHz": 117, "highest_NQR_line_MHz": 35.2}, "Au": {"Vzz_1e21_V_per_m2": -20.2, "asymmetry": 0.57, "Vzz_axis": "at 43° to its shortest bond (to Pd)", "isotope": "197Au", "quadrupole_coupling_size_MHz": 267, "highest_NQR_line_MHz": 141}}}, "ground_state": {"method": "r²SCAN", "program": "our DFT code", "energy_above_hull_meV_per_atom": 29, "magnetic_order": "none"}, "notes_on_the_results": {"notes": ["By Löwdin's projections in our DFT code, Au's d orbitals hold 9.72 electrons, and dxy + dx²−y² − (dxz + dyz)/2 − dz² is +0.03, with z along the axis of Vzz. These counts move charge from anions to cations, so they compare only between sites with like neighbours, and to about 0.03 electron. A positive imbalance makes Vzz more positive, but uneven p orbitals, which aren't counted, often outweigh it.", "The gradient at Pd is what is left of large parts that cancel. In our repeats of gradients over 0.3 × 10²¹ V/m² that passed our other checks, our DFT code's and VASP's sizes differed by over a quarter at 3 of 36 sites of Pd.", "The gradient at Au is less sure than the known error says. Those of linear gold(I) were 11 to 38% too small, and those of square-planar gold(III) up to 1.9 mm/s off, most of all where the measured one is near zero.", "At Ca and Pd, a coarser mesh of k-points may change the gradient by up to a quarter, or by 0.04 × 10²¹ V/m² where it is small."]}, "run_times": {"this_property": ["Our DFT code, r²SCAN single point with electric field gradients (9 atoms, 2,250 k-points): 56 s on 4 vCPUs (Intel Xeon).", "Our DFT code, r²SCAN single point with electric field gradients on a coarser k-mesh as a check (9 atoms, 1,152 k-points): 31 s on 4 vCPUs (AMD EPYC).", "Our DFT code, r²SCAN single point (9 atoms, 486 k-points): 27 s on 4 vCPUs (AMD EPYC).", "Together these used 7.6 vCPU-minutes."]}}